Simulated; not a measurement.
{"formula": "Cu2Zn3", "space_group": "Fdd2", "property": "relaxed structure and formation energy", "method": {"name": "r²SCAN", "program": "dft", "known_error": "On alloys and other crystals with few anions or none in our tests, it missed measured formation enthalpies by 0.05 eV per atom and volumes by 1.5% on average. Its competing phases and elements may have used any of our builds. Put on one zero, their energies agreed within 0.13 meV per atom in nine of ten, but about one magnetic run in fifty ended in another state."}, "notes": ["A learned potential took the relaxation's first steps, and DFT finished it. No distortion of lower symmetry was looked for, except any that an order of spins or orbitals brings, so the crystal may be unstable against one.", "The hull is built from a list of measured and predicted phases of these elements, in the same method. Most of those were relaxed by a learned potential and then loosely by DFT, which in a few left the potential's cell as it was.", "In our tests the cohesive energies of 22 transition metals missed by 0.4 eV per atom on average, and a compound carries its elements' errors in proportion.", "The states at the Fermi level are averaged over about 0.1 eV.", "A label such as Zn1 counts that element's sites, in the structure's order.", "The formation energy is relative to fcc Cu and hcp Zn.", "Our list of phases has no other structure of this formula, so none was compared."], "structure": {"cell": {"a": 8.758, "b": 12.385, "c": 4.715}, "sites": [["Cu", "16b", 0.0267, 0.2009, 0], ["Zn", "8a", 0, 0, 0.0525], ["Zn", "16b", 0.0451, 0.1015, 0.5351]], "relaxed_in": "r²SCAN", "before_relaxation": {"source": "a calculated one from the Alexandria database", "space_group": "Fdd2", "cell": {"a": 8.908, "b": 12.617, "c": 4.774}, "sites": [["Cu", "16b", 0.0254, 0.2013, 0], ["Zn", "8a", 0, 0, 0.0517], ["Zn", "16b", 0.0442, 0.1013, 0.5358]]}}, "values": {"formation_energy_eV_per_atom": -0.065, "energy_above_hull_meV_per_atom": 59, "cohesive_energy_eV_per_atom": 2.51, "band_gap_eV": 0.0, "states_at_fermi_level_per_eV_per_atom": 0.22, "unenhanced_sommerfeld_coefficient_mJ_per_K2_per_mol_of_atoms": 0.51, "density_g_per_cm3": 8.4, "volume_Å3_per_atom": 12.79, "magnetic_order": "none", "dimensions_of_bonding": 3, "is_polar": true, "nearest_neighbours_Å": {"Cu–Zn": 2.5}, "neighbours": {"Cu": "9 Zn at 2.50 to 2.81 Å and 2 Cu at 2.69 Å", "Zn1": "6 Cu (2 at 2.50, 2 at 2.51 and 2 at 2.67 Å) and 6 Zn (2 at 2.63, 2 at 2.77 and 2 at 2.79 Å) [distorted anticuboctahedron]", "Zn2": "6 Cu at 2.52 to 2.81 Å and 6 Zn at 2.55 to 2.79 Å"}, "lowest_mixture_of_other_formulas": [{"formula": "Cu5Zn8", "space_group": "I-43m", "share_of_atoms": 0.958, "formation_energy_eV_per_atom": -0.126, "structure_is_from": "the Materials Project"}, {"formula": "Cu3Zn", "space_group": "Pm-3m", "share_of_atoms": 0.042, "formation_energy_eV_per_atom": -0.076, "structure_is_by_analogy": true}], "energy_above_that_mixture_meV_per_atom": 59}, "measured": ["Measured on Zn3Cu2 (phase not stated): formation enthalpy -16 kcal/mol, or -0.139 eV/atom (298 K).", "Measured on Zn3Cu2 (phase not stated): formation enthalpy -16 kcal/mol (298 K)."], "notes_on_the_results": {"notes": ["The relaxed crystal is itself among the listed phases, one from Alexandria.", "No lower state came from starting with parallel spins."]}, "run_times": {"relaxation_and_ground_state": ["The learned potential PET-MAD, first guess at the structure, which DFT may not use (10 atoms): 14 s on 4 vCPUs (Intel Xeon).", "r²SCAN single point, 3 runs (10 atoms): from 7 s (240 k-points, light settings) to 31 s (75 k-points, spin-polarised) on 4 vCPUs, summing to 62 s.", "r²SCAN single point, 2 runs (10 atoms): 5 s (240 k-points, spin-polarised, light settings) and 16 s (768 k-points) on 16 vCPUs (AMD EPYC).", "r²SCAN relaxation (10 atoms, 324 k-points, 6 steps): 10 s on 16 vCPUs (AMD EPYC).", "r²SCAN relaxation (10 atoms, 768 k-points, 5 steps): 4 s on one H100 GPU.", "r²SCAN single point with band energies (10 atoms, 480 k-points, bands at 298 k-points): 50 s on 4 vCPUs (Intel Xeon 6975P-C).", "Together these used 17 vCPU-minutes and 4 s of an H100."]}}